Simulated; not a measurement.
{"formula": "Zn3P2S8", "space_group": "P-4n2", "property": "the gap and the moments in a hybrid functional", "method": {"name": "a hybrid functional, starting from the crystal as relaxed in r²SCAN", "program": "dft", "settings": {"hybrid": "PBE0"}, "run_in": "PBE0", "as_run": ["The DFT code calculated the crystal as relaxed in r²SCAN, with no atom moved, in PBE0, which has 25% exact exchange at every range, with the rest of exchange and correlation from PBE."], "in_general": "Bands and any moments are made self-consistent in the hybrid from the ground state's magnetic order, with atoms held and without spin–orbit coupling. The less a crystal screens, the more exact exchange it needs. In our tests against 125 nonmagnetic solids' measured gaps, HSE06 was mostly nearer where PBE0 gave under 5 eV, which averaged 0.5 too wide. PBE0 was nearer above. Beyond 6.5 eV both fell short. The DFT code gives the levels and the moments, and our own scripts find the band edges among them."}, "notes": ["The DFT code calculated the crystal as relaxed in r²SCAN, with no atom moved, in PBE0, which has 25% exact exchange at every range, with the rest of exchange and correlation from PBE."], "values": {"band_gap_by_PBE0_in_eV": 4.19}, "structure": {"cell": {"a": 7.833, "c": 9.096}, "sites": [["Zn", "2a", 0, 0, 0], ["Zn", "4h", 0, 0.5, 0.0154], ["P", "4f", 0.2423, 0.2577, 0.25], ["S", "8i", 0.0235, 0.7485, 0.8622], ["S", "8i", 0.0312, 0.237, 0.3749]], "relaxed_in": "r²SCAN", "starting_structure": "a measured one from the Crystallography Open Database"}, "notes_on_the_results": {"notes": ["Band gap (PBE0): 4.19 eV, direct, at Γ. r²SCAN's own gap is 2.72 eV, and direct."]}, "run_times": {"this_calculation": ["PBE0 single point with band energies (26 atoms, 3×3×3 k-mesh, bands at 5 k-points): 71 s on 16 vCPUs (AMD EPYC)."]}}